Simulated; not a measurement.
{"formula": "Ba2SiP2", "space_group": "P2_1/c", "property": "relaxed structure and formation energy", "method": {"name": "r²SCAN+rVV10", "program": "dft", "known_error": "On compounds with a large volume per atom in our tests, it missed measured formation enthalpies by 0.06 eV per atom and volumes by 1.7% on average. Its competing phases and elements may have used any of our builds. Put on one zero, their energies agreed within 0.13 meV per atom in nine of ten, but about one magnetic run in fifty ended in another state."}, "notes": ["A learned potential took the relaxation's first steps, and DFT finished it. No distortion of lower symmetry was looked for, except any that an order of spins or orbitals brings, so the crystal may be unstable against one.", "The hull is built from a list of measured and predicted phases of these elements, in the same method. Most of those were relaxed by a learned potential and then loosely by DFT, which in a few left the potential's cell as it was.", "A label such as Ba1 counts that element's sites, in the structure's order.", "The formation energy is relative to bcc Ba, diamond Si and black P (measured enthalpies usually start from red P or else from white P, which lies higher).", "Our list of phases has no other structure of this formula, so none was compared."], "caution": "Some of these results are doubtful; see the notes after them.", "structure": {"cell": {"a": 8.529, "b": 9.501, "c": 7.42, "beta": 106.34}, "sites": [["Ba", "4e", 0.0087, 0.1464, 0.265], ["Ba", "4e", 0.4846, 0.6637, 0.1008], ["Si", "4e", 0.3619, 0.0127, 0.9641], ["P", "4e", 0.2418, 0.5917, 0.6557], ["P", "4e", 0.2467, 0.0941, 0.6794]], "relaxed_in": "r²SCAN+rVV10", "before_relaxation": {"source": "a guess, made by putting other elements into another crystal's structure, and relaxing or resizing it with learned potentials", "space_group": "P2_1/c", "cell": {"a": 8.561, "b": 9.561, "c": 7.469, "beta": 106.39}, "sites": [["Ba", "4e", 0.0097, 0.1438, 0.268], ["Ba", "4e", 0.4814, 0.663, 0.0973], ["Si", "4e", 0.3634, 0.012, 0.9641], ["P", "4e", 0.2415, 0.5922, 0.6541], ["P", "4e", 0.2486, 0.0969, 0.6815]]}}, "values": {"formation_energy_eV_per_atom": -1.12, "energy_above_hull_meV_per_atom": 0, "cohesive_energy_eV_per_atom": 4.39, "band_gap_eV": 0.53, "gap_is_direct": false, "least_direct_gap_eV": 0.83, "density_g_per_cm3": 4.2, "volume_Å3_per_atom": 28.85, "magnetic_order": "none", "dimensions_of_bonding": 3, "is_polar": false, "nearest_neighbours_Å": {"Si–P": 2.2, "Ba–P": 3.21}, "neighbours": {"Ba1": "6 P at 3.21 to 3.44 Å [BaP₆ octahedron, angles 74 to 102°]", "Ba2": "6 P at 3.21 to 3.56 Å, 4 Si at 3.43 to 3.57 Å and 1 Ba at 3.49 Å [BaP₆ trigonal prism]", "Si": "2 P at 2.20 and 2.21 Å and 1 Si at 2.28 Å", "P1": "1 Si at 2.21 Å and 6 Ba at 3.21 to 3.50 Å", "P2": "1 Si at 2.20 Å and 6 Ba at 3.21 to 3.56 Å"}, "lowest_mixture_of_other_formulas": [{"formula": "Ba4SiP4", "space_group": "P-43n", "share_of_atoms": 0.9, "formation_energy_eV_per_atom": -1.208, "structure_is_from": "the Materials Project"}, {"formula": "Si", "share_of_atoms": 0.1}], "energy_above_that_mixture_meV_per_atom": -34}, "notes_on_the_results": {"notes": ["With a gap as narrow as this crystal's, r²SCAN+rVV10 can put the wrong valley lowest, as it does in Ge.", "Through its 6 P, Ba1 shares a face with 1 Ba, edges with 9 Ba, and corners with 9 Ba (Ba–P–Ba 120 to 179°). Through its 6 P, Ba2 shares faces with 2 Ba, edges with 7 Ba, and corners with 9 Ba (Ba–P–Ba 120 to 179°). That count leaves out Si.", "The relaxed crystal is itself among the listed phases, one built by analogy with a form of Ba₂GeP₂.", "No moments survive from a start with parallel spins.", "The band gap is indirect, from Γ to a point near k = (0.17, 0, −0.36). The least direct gap lies at a point near k = (0.1, 0, −0.28). Here k is in the reciprocal axes of the conventional cell.", "At its size, the gap in r²SCAN+rVV10 is typically 20 to 40% too narrow, by our tests, and can be under half the real one."]}, "run_times": {"relaxation_and_ground_state": ["The learned potential PET-MAD, first guess at the structure, which DFT may not use (20 atoms): 11 s on 4 vCPUs (Intel Xeon).", "r²SCAN+rVV10 single point, 2 runs (20 atoms): 10 s (20 k-points, spin-polarised) and 12 s (72 k-points) on 16 vCPUs (AMD EPYC).", "r²SCAN+rVV10 relaxation (20 atoms, 36 k-points, 5 steps): 13 s on 16 vCPUs (AMD EPYC).", "r²SCAN+rVV10 single point with band energies, 3 runs (20 atoms, 40 k-points): from 11 s (bands at 28 k-points) to 25 s (bands at 109 k-points) on 16 vCPUs, summing to 50 s.", "Together these used 23 vCPU-minutes."]}}